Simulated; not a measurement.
{"formula": "SnS2", "space_group": "Fd-3m", "property": "point defect", "of": {"defect": "N on S's site"}, "method": {"name": "HSE06 supercell at one k-point, with the atoms held where r²SCAN left them after a search in PBEsol, and corrected for its size", "program": "VASP 6.6.1, with our DFT code for the band gap and the permittivities, and pydefect 0.10.1 for the correction", "known_error": "Only two deep acceptors' levels were checked, which were 0.06 and 0.13 eV deeper than measured."}, "notes": ["The remaining notes are on the crystal's structure and ground state.", "The gap in r²SCAN is typically 20 to 30% too narrow, by our tests."], "caution": "Some of these results are doubtful; see the notes after them.", "values": {"host_band_gap_eV": 2.08, "stable_charges": null, "transition_levels": [{"charges": "+3/+2", "above_valence_band_eV": 0.77, "below_conduction_band_eV": 1.31}, {"charges": "+2/0", "above_valence_band_eV": null, "below_conduction_band_eV": null}, {"charges": "0/-1", "above_valence_band_eV": 1.34, "below_conduction_band_eV": 0.74}]}, "structure": {"origin_choice": 2, "cell": {"a": 10.44}, "sites": [["Sn", "16c", 0, 0, 0], ["S", "32e", 0.2469, 0.2469, 0.2469]], "relaxed_in": "r²SCAN", "starting_structure": "a calculated one from the Materials Project"}, "ground_state": {"method": "r²SCAN", "program": "our DFT code", "energy_above_hull_meV_per_atom": 0, "magnetic_order": "none"}, "notes_on_the_results": {"notes": ["Charges from +3 to −1 were calculated, in a supercell of 48 atoms whose images lie 10.4 Å apart. There, at one mean-value k-point, away from Γ, VASP relaxed 18 defect structures with PBEsol, and then, with r²SCAN, the best at each charge that the defect held. A relaxation stops, often at its first step in the second functional, once it is predicted to gain under 4 meV more in the first or 8 meV in the second, and that gain is counted. One that runs out of steps may have up to 50 meV left. The size correction (after Kumagai and Oba) uses a static permittivity of 12.6.", "VASP then ran HSE06 on five of the defect's structures and on the perfect cell, with the atoms held. Those are the states that were stable in r²SCAN or might become so, and the hybrid hasn't tested any other charge. The valence-band top is the perfect cell's highest level, moved by r²SCAN's step from its k-point to the true top, and the gap of 2.1 eV is HSE06's by our DFT code. These values leave out spin–orbit coupling, which hardly changes the ground state's gap.", "The study in r²SCAN has these doubts. The closed shell at a charge of +1 came out unstable beside a stable open one, from whose structure it wasn't started. So a lower form or spin of it may have been missed, and its energy and levels aren't settled. That charge may be the lowest in mid-gap, so the energy there isn't settled. The hybrid ran only on its structures, so a level beside a charge of +1 isn't settled here either.", "As the Fermi level rises through the gap, the defect's charge seems to go from +3 to +2, then 0, then −1. (+3/+2) lies 0.77 eV above the valence-band top and 1.31 eV below the conduction-band bottom. (+2/0) isn't settled, and came out 0.89 eV above the valence-band top and 1.19 eV below the conduction-band bottom. It takes more than one electron at once (negative U), and there the charge +1 lies 0.28 eV higher. (0/−1) lies 1.34 eV above the valence-band top and 0.74 eV below the conduction-band bottom.", "Counting from the valence-band top, the study from r²SCAN's energies, in the same gap, has (+3/+2) at 0.65 eV; (+2/0) at 0.85 eV; (0/−1) at 1.35 eV. Not all of that study's levels are settled.", "At a charge of −1, it has 3 Sn at 2.13 Å, where S had 3 Sn at 2.58 Å, and lies 0.5 Å off the site. At a charge of 0, with one unpaired electron and 78% of the atoms' spin on one N, it has 3 Sn at 2.21 Å, where S had 3 Sn at 2.58 Å, and lies 0.7 Å off the site. At a charge of +2, with one unpaired electron and 55% of the atoms' spin on one S, it has 1 S at 1.62 Å and 2 Sn at 2.33 to 2.36 Å, where S had 3 Sn at 2.58 Å (of which 1 Sn is now 4.13 Å away), and lies 3.1 Å off the site, and one S atom has moved 1.0 Å away from the defect's site. At a charge of +3, it has 1 S at 1.58 Å and 2 Sn at 2.24 to 2.28 Å, where S had 3 Sn at 2.58 Å (of which 1 Sn is now 4.37 Å away), and lies 3.0 Å off the site, and one S atom has moved 1.2 Å away from the defect's site.", "At a charge of +2 and +3 it has moved so far that it is really an interstitial beside a vacancy. Only the nearest neighbours are listed, so longer bonds may be left out.", "Another form of this crystal is 4 meV per atom lower, so this one may be unstable to a distortion that this supercell can't hold."]}, "run_times": {"this_property": ["Our DFT code, HSE06 single point (12 atoms, 3×3×3 k-mesh): 15 s on 16 vCPUs (AMD EPYC).", "Our DFT code, HSE06 single point with band energies (12 atoms, 3×3×3 k-mesh, bands at 1 k-point): 16 s on 16 vCPUs (AMD EPYC).", "Our DFT code, r²SCAN single point with band energies (12 atoms, 4×4×4 k-mesh, bands at 4 k-points): 7 s on 4 vCPUs (Intel Xeon 6975P-C).", "Our DFT code, r²SCAN DFPT Γ-point phonons, permittivity and Born charges with their ground state (12 atoms, 4×4×4 k-mesh, further k-points of its own for the field's response): 62 s on 4 vCPUs (Intel Xeon 6975P-C).", "pydefect, finite-size charge corrections, 23 runs: 2 to 4 s each on 4 vCPUs, summing to 53 s.", "Its runs, timed or not, include those on the perfect crystal, and the semilocal search for the defect's structures."]}}